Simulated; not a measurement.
{"formula": "AgVO3", "space_group": "C2/c", "property": "phonon spectrum", "method": {"name": "harmonic phonons by finite displacements in r²SCAN", "program": "The DFT code for the forces and phonopy 4.13 for the dynamical matrices, with our own scripts for the force constants, their interpolation and the sums", "known_error": "In our tests of r²SCAN on insulators without moments, the highest optical frequency at Γ, without any longitudinal shift, was typically 1.3% from the measured one (91 crystals) and the entropy at 298 K 1.2% (62), with nine in ten within about 6 and 4%, but one soft polar mode was 30% too low. Those tests had phonopy's usual interpolation, and not this one, which hasn't been tested against measurement. It's least sure for the softest sound waves, which it can make too stiff or too soft, and so for the displacements, above all in layers, chains or molecules."}, "notes": ["The force constants are from frozen waves at 6 distinct wavevectors, on a superlattice that is at least 11 Å across. 2 further waves were calculated apart, and the interpolation doesn't use them.", "The LO–TO splitting is from Born charges and ε∞ found by perturbation theory with r²SCAN.", "The optical frequencies at Γ are without the shift of the longitudinal modes.", "The sums over the modes are given whether or not the crystal survives to each temperature, and leave out anharmonicity and thermal expansion.", "An instability between the calculated wavevectors could be missed, as could a weak one to a uniform strain.", "The Debye temperature is that of a Debye spectrum with the same mean frequency, and can lie far from the usual one, which rests on the sound waves.", "Wavevectors q are in the reciprocal axes of the conventional cell.", "The remaining notes are on the crystal's structure and ground state.", "r²SCAN puts Cu's and Ag's filled d levels too high, so such a compound's gap is typically 0.8 to 1.5 eV too narrow, and can close."], "caution": "The crystal's structure or ground state is in some doubt; see the notes after the results.", "structure": {"cell": {"a": 10.722, "b": 9.977, "c": 5.771, "beta": 110.77}, "sites": [["Ag", "4e", 0, 0.0881, 0.25], ["Ag", "4e", 0, 0.759, 0.25], ["V", "8f", 0.1849, 0.4167, 0.2339], ["O", "8f", 0.1305, 0.2628, 0.1414], ["O", "8f", 0.1492, 0.0815, 0.6573], ["O", "8f", 0.1313, 0.4674, 0.48]], "relaxed_in": "r²SCAN", "starting_structure": "a measured one from the Crystallography Open Database"}, "values": {"has_imaginary_modes": false, "highest_frequency_cm-1": 945, "optical_frequencies_at_gamma_cm-1": [38, 48, 52, 53, 58, 59, 65, 67, 78, 80, 82, 88, 96, 123, 126, 129, 147, 150, 158, 177, 199, 201, 204, 217, 223, 227, 233, 250, 261, 268, 282, 303, 322, 324, 345, 350, 357, 362, 365, 378, 381, 480, 516, 572, 582, 662, 670, 769, 794, 844, 860, 869, 883, 886, 893, 902, 911], "highest_longitudinal_frequency_at_gamma_cm-1": 944, "frequencies_at_zone_boundary_cm-1": {"q = (1/2, 1/2, 0)": [22, 29, 42, 43, 47, 54, 54, 58, 64, 66, 69, 75, 79, 86, 92, 100, 109, 118, 126, 143, 153, 155, 179, 187, 191, 200, 223, 228, 235, 240, 248, 264, 268, 284, 312, 318, 330, 338, 350, 354, 364, 365, 377, 387, 484, 514, 574, 580, 662, 671, 789, 797, 850, 851, 884, 886, 888, 900, 909, 941], "q = (1, 0, 0)": [23, 27, 35, 47, 52, 54, 58, 65, 66, 68, 70, 71, 82, 83, 94, 106, 111, 123, 124, 134, 139, 141, 172, 176, 203, 211, 219, 222, 235, 243, 257, 268, 270, 285, 315, 319, 335, 338, 338, 354, 355, 371, 380, 389, 486, 514, 575, 577, 662, 671, 787, 805, 844, 849, 881, 889, 889, 897, 909, 943], "q = (0, 0, 1/2)": [25, 25, 36, 36, 39, 39, 56, 56, 61, 61, 86, 86, 107, 107, 115, 115, 126, 126, 153, 153, 167, 167, 174, 174, 193, 193, 196, 196, 246, 246, 256, 256, 283, 283, 299, 299, 341, 341, 357, 357, 360, 360, 378, 378, 520, 520, 544, 544, 757, 757, 775, 775, 865, 865, 877, 877, 899, 899, 906, 906], "q = (1/2, 1/2, 1/2)": [28, 32, 42, 43, 52, 55, 56, 60, 66, 67, 78, 83, 87, 93, 101, 116, 122, 127, 144, 146, 153, 171, 178, 182, 187, 196, 204, 206, 238, 249, 261, 262, 274, 293, 298, 307, 335, 339, 350, 357, 359, 371, 374, 378, 520, 521, 543, 545, 751, 753, 779, 788, 848, 852, 881, 887, 895, 900, 908, 909], "q = (1, 0, 1/2)": [38, 38, 50, 50, 55, 55, 61, 61, 65, 65, 81, 81, 86, 86, 99, 99, 122, 122, 131, 131, 170, 170, 182, 182, 193, 193, 200, 200, 246, 246, 255, 255, 291, 291, 305, 305, 341, 341, 354, 354, 362, 362, 375, 375, 520, 520, 544, 544, 756, 756, 774, 774, 848, 848, 889, 889, 895, 895, 911, 911]}, "dispersion_cm-1": {"(ζ, 0, 0)": {"ζ = 0": [0, 0, 0, 38, 48, 52, 53, 58, 59, 65, 68, 78, 80, 82, 90, 96, 123, 126, 143, 147, 151, 158, 177, 199, 201, 205, 217, 223, 227, 234, 250, 261, 268, 282, 303, 322, 324, 345, 350, 357, 362, 365, 378, 382, 485, 516, 572, 582, 662, 670, 769, 794, 844, 869, 883, 886, 893, 900, 911, 938], "ζ = 1/2*": [20, 27, 36, 45, 46, 54, 55, 57, 64, 68, 68, 75, 76, 82, 93, 96, 116, 123, 134, 140, 145, 157, 179, 184, 192, 206, 215, 229, 233, 240, 258, 264, 265, 284, 309, 321, 328, 341, 348, 355, 363, 365, 376, 387, 486, 514, 573, 580, 661, 671, 777, 802, 844, 855, 884, 888, 892, 899, 909, 941], "ζ = 1": [23, 27, 35, 47, 52, 54, 58, 65, 66, 68, 70, 71, 82, 83, 94, 106, 111, 123, 124, 134, 139, 141, 172, 176, 203, 211, 219, 222, 235, 243, 257, 268, 270, 285, 315, 319, 335, 338, 338, 354, 355, 371, 380, 389, 486, 514, 575, 577, 662, 671, 787, 805, 844, 849, 881, 889, 889, 897, 909, 943]}, "(0, ζ, 0)": {"ζ = 0": [0, 0, 0, 38, 48, 52, 53, 58, 59, 65, 67, 80, 82, 87, 92, 96, 123, 129, 136, 147, 150, 158, 178, 199, 201, 204, 217, 225, 227, 233, 250, 261, 268, 282, 303, 322, 324, 346, 350, 357, 362, 365, 378, 381, 480, 516, 572, 582, 662, 670, 794, 811, 844, 860, 869, 884, 886, 902, 911, 944], "ζ = 1/2*": [14, 25, 34, 40, 50, 55, 58, 60, 62, 65, 66, 71, 74, 91, 91, 99, 123, 125, 136, 140, 143, 145, 175, 189, 200, 207, 220, 224, 235, 238, 246, 267, 268, 284, 311, 320, 328, 338, 349, 353, 357, 369, 379, 386, 483, 515, 574, 580, 662, 671, 792, 808, 852, 860, 861, 886, 887, 899, 910, 945], "ζ = 1": [23, 27, 35, 47, 52, 54, 58, 65, 66, 68, 70, 71, 82, 83, 94, 106, 111, 123, 124, 134, 139, 141, 172, 176, 203, 211, 219, 222, 235, 243, 257, 268, 270, 285, 315, 319, 335, 338, 338, 354, 355, 371, 380, 389, 486, 514, 575, 577, 662, 671, 787, 805, 844, 849, 881, 889, 889, 897, 909, 943]}, "(0, 0, ζ)": {"ζ = 0": [0, 0, 0, 38, 48, 52, 53, 58, 59, 65, 67, 78, 80, 82, 88, 96, 123, 126, 129, 147, 151, 158, 177, 199, 201, 204, 217, 223, 227, 234, 250, 261, 268, 284, 303, 322, 328, 345, 350, 357, 362, 365, 378, 385, 481, 516, 572, 582, 670, 769, 780, 794, 844, 869, 883, 885, 886, 893, 911, 917], "ζ = 1/4*": [19, 21, 32, 42, 48, 53, 55, 60, 61, 66, 68, 73, 86, 100, 108, 112, 127, 138, 138, 147, 152, 157, 169, 178, 181, 198, 211, 229, 235, 252, 257, 261, 265, 285, 297, 315, 335, 341, 353, 353, 356, 370, 372, 387, 490, 522, 555, 571, 706, 769, 777, 787, 849, 869, 880, 887, 891, 893, 909, 913], "ζ = 1/2": [25, 25, 36, 36, 39, 39, 56, 56, 61, 61, 86, 86, 107, 107, 115, 115, 126, 126, 153, 153, 167, 167, 174, 174, 193, 193, 196, 196, 246, 246, 256, 256, 283, 283, 299, 299, 341, 341, 357, 357, 360, 360, 378, 378, 520, 520, 544, 544, 757, 757, 775, 775, 865, 865, 877, 877, 899, 899, 906, 906]}}, "density_of_states": {"bin_width_cm-1": 50, "percent_of_modes": [8, 16, 10, 9, 7, 7, 7, 9, 0, 1, 3, 3, 0, 1, 1, 3, 2, 8, 4]}, "mean_frequency_cm-1": 338, "mean_frequency_by_element_cm-1": {"Ag": 81, "V": 391, "O": 407}, "debye_temperature_of_the_mean_frequency_K": 649, "widest_gap_cm-1": 90, "branch_groups": [{"branches": 44, "range_cm-1": [0, 390], "kinetic_energy_percent": {"O": 56, "Ag": 27, "V": 16}}, {"branches": 4, "range_cm-1": [480, 582], "kinetic_energy_percent": {"O": 52, "V": 48}}, {"branches": 12, "range_cm-1": [661, 945], "kinetic_energy_percent": {"O": 76, "V": 24}}], "zero_point_energy_meV_per_atom": 62.9, "vibrational_free_energy_meV_per_atom": {"50 K": 62, "100 K": 58, "200 K": 42, "298 K": 19, "600 K": -91, "1000 K": -291}, "vibrational_entropy_J_per_K_mol_atoms": {"50 K": 4.4, "100 K": 10.3, "200 K": 19.8, "298 K": 26.9, "600 K": 41.8, "1000 K": 53.8}, "isochoric_heat_capacity_J_per_K_mol_atoms": {"50 K": 6.2, "100 K": 10.9, "200 K": 16.3, "298 K": 19.3, "600 K": 22.9, "1000 K": 24.1}, "isochoric_specific_heat_at_298_K_J_per_g_K": 0.466, "mean_on_site_force_constant_N_per_m": {"Ag": 64, "V": 722, "O": 229}, "rms_displacement_along_one_axis_at_298_K_Å": {"Ag": 0.167, "V": 0.132, "O": 0.163}, "rms_displacement_along_one_axis_at_0_K_Å": {"Ag": 0.052, "V": 0.046, "O": 0.07}, "rms_displacement_by_axis_at_298_K_Å": {"Ag": {"a": 0.167, "b": 0.177, "c": 0.165}, "V": {"a": 0.14, "b": 0.144, "c": 0.108}, "O": {"a": 0.167, "b": 0.174, "c": 0.148}}}, "measured": ["Measured: highest zone-centre phonon 930 cm⁻¹ (powder, ATR-FTIR)."], "ground_state": {"method": "r²SCAN", "program": "dft", "energy_above_hull_meV_per_atom": 5, "magnetic_order": "none"}, "notes_on_the_results": {"notes": ["For the interpolation, each force constant, apart from the dipoles' part, which is summed by Ewald's method, is shared among its pair's periodic images, with weights that fall as the seventh power of their distance, and the shares are then adjusted to meet Born and Huang's conditions of rotational invariance and zero stress. That leaves the modes at the superlattice's own wavevectors as they were calculated.", "Calculated apart, the lowest mode is 16 cm⁻¹ at q = (0, 0, 1/5), where the interpolation gives 16, and 22 cm⁻¹ at q = (1/2, 0, −1/4), where the interpolation gives 22.", "The zone's boundary is listed only where a wave doubles the cell. The softest mode there has 49% of its kinetic energy on Ag, 27% on V and 24% on O.", "The dispersion's lines are in the reciprocal axes of the conventional cell, and run from Γ up to the wave that doubles the primitive cell. A point with * is interpolated, which is least sure for the lowest branches, and can make a real mode imaginary, or an imaginary one real. At ζ = 0 the longitudinal modes have their shift for that direction.", "The remaining notes are on the crystal's structure and ground state.", "The crystal's relaxation moved far from the starting structure.", "The crystal lies 5 meV per atom above another structure of this formula, one from the Materials Project in space group Cm."]}, "run_times": {"this_property": ["r²SCAN single point, 2 runs (20 atoms, 96 k-points): 26 to 28 s each on 4 vCPUs (AMD EPYC).", "r²SCAN single point, 171 runs: from 16 s (20 atoms, 96 k-points) to 2.3 min (100 atoms, 24 k-points) on 16 vCPUs, summing to 2.3 h.", "r²SCAN DFPT permittivity and Born charges with their ground state (20 atoms, 60 k-points, further k-points of its own for the field's response): 20 s on 16 vCPUs (AMD EPYC).", "phonopy, phonon spectrum and thermal properties from given force constants (20 atoms): 6 s on 4 vCPUs (AMD EPYC).", "phonopy, phonon spectrum and thermal properties from given force constants (20 atoms): 34 s on 1 vCPU (Intel Xeon).", "phonopy, phonon density of states from given force constants (20 atoms): 11 s on 1 vCPU (Intel Xeon).", "phonopy, phonon dispersion from given force constants (20 atoms): 1 s on 1 vCPU (Intel Xeon).", "Together these used 37 vCPU-hours."]}}